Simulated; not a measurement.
{"formula": "Ti5Rh6Ga", "space_group": "Immm", "property": "Bader charges", "method": {"name": "r²SCAN, with Bader's analysis of the density", "program": "our DFT code", "known_error": "In our tests on over 100 crystals, our DFT code's and VASP's mean charges of an element differed by 0.01 e in the median, and by about 0.3 e at most, in perchlorates, where our DFT code's match a calculation with all the electrons."}, "notes": ["Sites are numbered by element in the order of the structure's list, and are given only where an element's atoms differ by 0.05 e or more.", "A Bader charge is not an oxidation state: in a salt it's usually smaller, and in an alloy it also counts how the atoms share the space.", "Our own script averages the atoms' charges, and gives any maximum of the density on a bond between two like atoms of a non-metal or metalloid to those atoms.", "Electrons between the atoms, as in an electride, count as an atom's unless the density has a maximum there.", "The remaining notes are on the crystal's structure and ground state.", "r²SCAN can give a metal moments that are too large, or that the real one lacks, and can choose the wrong order."], "caution": "The crystal's structure or ground state is in some doubt; see the notes after the results.", "structure": {"cell": {"a": 4.157, "b": 6.779, "c": 12.353}, "sites": [["Ti", "2a", 0, 0, 0], ["Ti", "4i", 0, 0, 0.3282], ["Ti", "4j", 0.5, 0, 0.1531], ["Rh", "4h", 0, 0.2292, 0.5], ["Rh", "8l", 0, 0.2628, 0.1684], ["Ga", "2d", 0.5, 0, 0.5]], "relaxed_in": "r²SCAN", "starting_structure": "a calculated one from the Alexandria database"}, "values": {"mean_charges_e": {"Ti": 1.44, "Rh": -1.26, "Ga": 0.38}, "charges_of_unlike_sites_e": {"Ti1": 1.31, "Ti2": 1.51, "Ti3": 1.44}, "mean_basin_volumes_Å3": {"Ti": 9.6, "Rh": 19.1, "Ga": 11.8}}, "ground_state": {"method": "r²SCAN", "program": "our DFT code", "energy_above_hull_meV_per_atom": 20, "magnetic_order": "antiferromagnetic", "kind_of_order_is_decided_in_this_method": false}, "notes_on_the_results": {"notes": ["The remaining notes are on the crystal's structure and ground state.", "The magnetic order is undecided, since the lowest states are too close to rank with confidence."]}, "run_times": {"this_property": ["Our DFT code, r²SCAN single point with Bader charges (24 atoms, 240 k-points, spin-polarised): 76 s on 16 vCPUs (AMD EPYC)."]}}